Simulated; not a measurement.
{"formula": "KAgSe", "space_group": "P4/nmm", "property": "electric field gradients and quadrupole couplings", "method": {"name": "r²SCAN+rVV10", "program": "dft", "known_error": "In our tests on 74 crystals, 83 quadrupole couplings of various elements lay typically 10% from the measured ones, and within 25% four times in five, though small ones can be far off."}, "notes": ["The gradients are for atoms at rest. Vzz is the tensor's principal value of largest size. A coupling is the size of eQVzz/h, for the isotope's tabulated quadrupole moment Q (Stone, IAEA, INDC(NDS)-0833, 2021).", "The remaining notes are on the crystal's structure and ground state.", "A real form can lie above another if it is made at high pressure or temperature. DFT can also misrank two forms, as r²SCAN puts rutile above anatase, and hcp Co above bcc.", "r²SCAN+rVV10 puts Cu's and Ag's filled d levels too high, so such a compound's gap is typically 0.6 to 1.1 eV too narrow, and can close."], "caution": "The crystal's structure or ground state is in some doubt; see the notes after the results.", "structure": {"origin_choice": 2, "cell": {"a": 4.463, "c": 7.643}, "sites": [["K", "2c", 0.25, 0.25, 0.34], ["Ag", "2a", 0.75, 0.25, 0], ["Se", "2c", 0.25, 0.25, 0.7808]], "relaxed_in": "r²SCAN+rVV10", "starting_structure": "a measured one from the Crystallography Open Database"}, "values": {"sites": {"K": {"Vzz_1e21_V_per_m2": 0.45, "asymmetry": 0.0, "Vzz_axis": "along c (towards a neighbouring Se)", "isotope": "39K", "quadrupole_coupling_size_MHz": 0.649, "highest_NQR_line_MHz": 0.325}, "Ag": {"Vzz_1e21_V_per_m2": -0.011, "asymmetry": 0.0}, "Se": {"Vzz_1e21_V_per_m2": 6.29, "asymmetry": 0.0}}}, "ground_state": {"method": "r²SCAN+rVV10", "program": "dft", "energy_above_hull_meV_per_atom": 8, "magnetic_order": "none"}, "notes_on_the_results": {"notes": ["The remaining notes are on the crystal's structure and ground state.", "The crystal lies 8 meV per atom above another structure of this formula, one built by analogy with a form of KCuSe, in space group P6_3/mmc."]}, "run_times": {"this_property": ["r²SCAN+rVV10 single point with electric field gradients (6 atoms, 294 k-points): 12 s on 4 vCPUs (AMD EPYC)."]}}